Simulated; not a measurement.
{"formula": "AgReO4", "space_group": "I4_1/a", "property": "relaxed structure and formation energy", "method": {"name": "r²SCAN", "program": "our DFT code", "known_error": "On oxides and halides in our tests, it missed measured formation enthalpies by 0.07 eV per atom and volumes by 1% on average. Its competing phases and elements may have used any of our builds. Put on one zero, their energies agreed within 0.13 meV per atom in nine of ten, but about one magnetic run in fifty ended in another state."}, "notes": ["A learned potential took the relaxation's first steps, and DFT finished it. No distortion of lower symmetry was looked for, except any that an order of spins or orbitals brings, so the crystal may be unstable against one.", "The values with spin–orbit coupling rest on a further run, with no atom moved. All the others leave it out. In our tests on six compounds, our DFT code and VASP differed by 0.01 eV per atom on average in the coupling's effect on the formation energy.", "The hull is built from a list of measured and predicted phases of these elements, in the same method. Most of those were relaxed by a learned potential and then loosely by DFT, which in a few left the potential's cell as it was.", "In our tests the cohesive energies of 22 transition metals missed by 0.4 eV per atom on average, and a compound carries its elements' errors in proportion.", "The formation energy is relative to fcc Ag, hcp Re and O₂ molecules.", "Our list of phases has no other structure of this formula, so none was compared.", "r²SCAN puts Cu's and Ag's filled d levels too high, so such a compound's gap is typically 0.8 to 1.5 eV too narrow, and can close."], "structure": {"origin_choice": 2, "cell": {"a": 5.366, "c": 11.583}, "sites": [["Ag", "4a", 0, 0.25, 0.125], ["Re", "4b", 0, 0.25, 0.625], ["O", "16f", 0.1361, 0.02, 0.7097]], "relaxed_in": "r²SCAN", "before_relaxation": {"source": "a measured one from the Crystallography Open Database", "space_group": "I4_1/a", "origin_choice": 2, "cell": {"a": 5.372, "c": 11.793}, "sites": [["Ag", "4a", 0, 0.25, 0.125], ["Re", "4b", 0, 0.25, 0.625], ["O", "16f", 0.1322, 0.0194, 0.7081]]}}, "values": {"formation_energy_eV_per_atom": -1.414, "energy_above_hull_meV_per_atom": 0, "cohesive_energy_eV_per_atom": 5.04, "band_gap_eV": 2.45, "gap_is_direct": false, "least_direct_gap_eV": 2.57, "density_g_per_cm3": 7.13, "volume_Å3_per_atom": 13.89, "magnetic_order": "none", "formation_energy_with_spin_orbit_eV_per_atom": -1.401, "band_gap_with_spin_orbit_eV": 2.37, "least_direct_gap_with_spin_orbit_eV": 2.47, "dimensions_of_bonding": 3, "is_polar": false, "nearest_neighbours_Å": {"Re–O": 1.74, "Ag–O": 2.51}, "neighbours": {"Ag": "8 O (4 at 2.51 and 4 at 2.62 Å) [AgO₈ triangular dodecahedron]", "Re": "4 O at 1.74 Å [ReO₄ tetrahedron]", "O": "1 Re at 1.74 Å and 2 Ag at 2.51 and 2.62 Å"}, "shortest_distances_of_other_pairs_Å": {"Ag–Re": 3.79, "Ag–Ag": 3.95, "Re–Re": 3.95}, "lowest_mixture_of_other_formulas": [{"formula": "Re2O7", "space_group": "P2_12_12_1", "share_of_atoms": 0.75, "formation_energy_eV_per_atom": -1.64, "structure_is_from": "the Materials Project"}, {"formula": "Ag2O", "space_group": "Pn-3m", "share_of_atoms": 0.25, "formation_energy_eV_per_atom": -0.148, "structure_is_from": "the Materials Project"}], "energy_above_that_mixture_meV_per_atom": -147}, "measured": ["Measured at 297 K: a = 5.372 Å and c = 11.793 Å (Naumov et al., Acta Crystallographica C, 1999; COD 2008824). The relaxed volume is 2.0% smaller. In the measured cell, the relaxed fractional coordinates put every atom within 0.03 Å of its measured place.", "The measured enthalpy of formation is −1.272 eV per atom, taken here to be of the form with space group I4_1/a (quoted from Dean, Lange's Handbook of Chemistry, 1979).", "The measured highest Raman-active phonon that isn't an LO mode is 943 cm⁻¹, by Raman scattering, on a powder (Wang et al., Materials, 2019).", "A measured enthalpy of formation is usually for about 298 K, and from the elements in their standard states. It includes zero-point motion and the heat that the compound and its elements take up from 0 K, which a calculated formation energy leaves out.", "Measured: density 6.933 g/cm³.", "Measured: formation enthalpy -1.27 eV/atom (298 K).", "Measured: formation enthalpy -176 kcal/mol (298 K).", "Measured: volume 14.18 Å³/atom (297 K, diffraction)."], "notes_on_the_results": {"notes": ["Through its 8 O, Ag shares edges with 4 Ag, and corners with 8 Re. Through its 4 O, Re shares corners with 8 Ag.", "The relaxed crystal is itself among the listed phases, one from the Materials Project, and the Materials Project or the COD lists a sample in its space group.", "No moments survive from a start with parallel spins.", "The band gap is indirect, from a point near k = (0.16, 0.35, 0) to a point near k = (0, 0, 0.56). The least direct gap lies at a point near k = (0, 0, 0.67). Here k is in the reciprocal axes of the conventional cell."]}, "run_times": {"relaxation_and_ground_state": ["Our DFT code, r²SCAN single point, 3 runs (12 atoms): from 5 s (32 k-points) to 10 s (245 k-points) on 4 vCPUs (AMD EPYC), summing to 24 s.", "Our DFT code, r²SCAN relaxation (12 atoms, 75 k-points, 6 steps): 9 s on 4 vCPUs (AMD EPYC).", "Our DFT code, r²SCAN single point with band energies, 2 runs (12 atoms, 75 k-points): 7 s (bands at 17 k-points) and 12 s (bands at 82 k-points) on 4 vCPUs (AMD EPYC).", "Our DFT code, r²SCAN+SOC single point with band energies (12 atoms, 32 k-points, bands at 12 k-points): 6 s on 16 vCPUs (AMD EPYC).", "Together these used 5.1 vCPU-minutes."]}}